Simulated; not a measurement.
{"formula": "YMgZn17", "space_group": "R3m", "property": "electric field gradients and quadrupole couplings", "method": {"name": "r²SCAN", "program": "dft", "known_error": "In our tests on 74 crystals, 83 quadrupole couplings of various elements lay typically 10% from the measured ones, and within 25% four times in five, though small ones can be far off."}, "notes": ["The gradients are for atoms at rest. Vzz is the tensor's principal value of largest size. A coupling is the size of eQVzz/h, for the isotope's tabulated quadrupole moment Q (Stone, IAEA, INDC(NDS)-0833, 2021). A site's number counts its element's sites in the structure's order."], "caution": "Some of these results are doubtful; see the notes after them.", "values": {"sites": {"Y": {"Vzz_1e21_V_per_m2": 1.16, "asymmetry": 0.0}, "Mg": {"Vzz_1e21_V_per_m2": 0.66, "asymmetry": 0.0, "isotope": "25Mg", "quadrupole_coupling_size_MHz": 3.17, "highest_NQR_line_MHz": 0.95}, "Zn1": {"Vzz_1e21_V_per_m2": -0.65, "asymmetry": 0.0, "Vzz_axis": "along c (towards a neighbouring Zn)", "isotope": "67Zn", "quadrupole_coupling_size_MHz": 1.91, "highest_NQR_line_MHz": 0.573}, "Zn2": {"Vzz_1e21_V_per_m2": -2.98, "asymmetry": 0.0, "Vzz_axis": "along c (towards a neighbouring Zn)", "isotope": "67Zn", "quadrupole_coupling_size_MHz": 8.79, "highest_NQR_line_MHz": 2.64}, "Zn3": {"Vzz_1e21_V_per_m2": 2.8, "asymmetry": 0.29, "Vzz_axis": "at 63° to its shortest bond (to Zn)", "isotope": "67Zn", "quadrupole_coupling_size_MHz": 8.26, "highest_NQR_line_MHz": 2.44}, "Zn4": {"Vzz_1e21_V_per_m2": -0.76, "asymmetry": 0.77, "Vzz_axis": "along c", "isotope": "67Zn", "quadrupole_coupling_size_MHz": 2.25, "highest_NQR_line_MHz": 0.619}, "Zn5": {"Vzz_1e21_V_per_m2": 2.4, "asymmetry": 0.19, "Vzz_axis": "at 81° to its shortest bond (to Zn)", "isotope": "67Zn", "quadrupole_coupling_size_MHz": 7.07, "highest_NQR_line_MHz": 2.11}, "Zn6": {"Vzz_1e21_V_per_m2": 3.33, "asymmetry": 0.74, "Vzz_axis": "at right angles to c", "isotope": "67Zn", "quadrupole_coupling_size_MHz": 9.84, "highest_NQR_line_MHz": 2.72}}}, "structure": {"cell": {"a": 8.815, "c": 13.008}, "sites": [["Y", "3a", 0, 0, -0.0001], ["Mg", "3a", 0, 0, 0.297], ["Zn", "3a", 0, 0, 0.5591], ["Zn", "3a", 0, 0, 0.7611], ["Zn", "9b", 0.1641, 0.8359, 0.1486], ["Zn", "9b", 0.1699, 0.8301, 0.5001], ["Zn", "9b", 0.1704, 0.8296, 0.8414], ["Zn", "18c", 0.0345, 0.3628, 0.33]], "relaxed_in": "r²SCAN", "starting_structure": "a calculated one from the Alexandria database"}, "ground_state": {"method": "r²SCAN", "program": "dft", "energy_above_hull_meV_per_atom": 22, "magnetic_order": "none"}, "notes_on_the_results": {"notes": ["At Zn1, a coarser mesh of k-points changes the gradient by 21%.", "At Zn4, a coarser mesh of k-points changes the gradient by 5%.", "At Y and Mg, a coarser mesh of k-points may change the gradient by up to a quarter, or by 0.04 × 10²¹ V/m² where it is small."]}, "run_times": {"this_property": ["r²SCAN single point with electric field gradients, 2 runs (19 atoms): 24 s (400 k-points) and 36 s (704 k-points) on 16 vCPUs."]}}